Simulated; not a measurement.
{"series": "Wet etching by HCl, with 3 further water molecules: Si–NH₂, with NH₂ or NHSiH₃ on the centre", "what_changes": "the number of NHSiH₃ groups on the centre", "about": "These values are gathered from the members' own records, and the series may have further members that aren't given here. A pair of members is compared in the methods that have both. The methods disagree on it if two put it in opposite orders, each by more than any stated margin, and it's otherwise too close to tell if one is within that margin. Signs are counted likewise. A percentage is null where the mean size is within the margin. Agreement between methods doesn't show that they're right.", "quantities": [{"quantity": "the free-energy barrier at 25 °C, in kJ/mol, as the largest rise from the separate reactants, their complex or an intermediate", "methods_and_checks": ["Each cluster is a free molecule, whose name gives the bond that breaks after a dash, or as atoms 1 and 2 of its SMILES, and one step's rate isn't a film's etch rate. The functionals' values are def2-TZVPD single points by PySCF 2.15.1, in SMD water unless another continuum is named, on B3LYP-D4's structures, which a learned potential proposed, and with B3LYP-D4's vibrations. Any CCSD(T) is Psi4 1.11's DLPNO, with MP2's correction to the basis limit and ωB97M-V's solvation. The separate reactants are the cluster alone, and the etchant with its waters, each at 1 mol/L but for water, which is pure. Every method's barrier is along the path whose top is the lowest found by ωB97M-V, though it may start from a minimum beside that path, and every method's highest free energy is on that same path, which needn't be the lowest by the other methods. These calculations missed their check against measurements. ωB97M-V's barriers are 13 kJ/mol (17%) off on average for molecules in water, and order 49 of 53 clearly different pairs rightly, but its differences are about as far off as the measured ones are large. Against films' etch rates it's 27 kJ/mol (30%) off for Si, Ge and their compounds, and 44 (54%) too low for metals' oxides. It orders only 24 of 35 clear pairs of films rightly, and wrongly makes nitride faster than silica in dilute HF, and Ge slower than Si in H₂O₂.", "The etchant's parts start together, and the cost of bringing them together from a dilute bath is left out."], "members": [{"member": "Si(NH₂)₃–NH₂", "note": "Direct. Its zero leaves out the coming together of Cl⁻ and H₃O⁺ from a dilute bath, whose free energy is +22 kJ/mol by ωB97M-V at 1 mol/L, from three waters round each. Its record lists a doubt.", "ωB97M-V": 48.9, "PBE0-D3(BJ)": 55.6, "r²SCAN-D4": 52.9, "LC-ωPBE-D3(BJ)": 51.7, "CCSD(T)": 47.9, "ωB97M-V in C-PCM": 58.1}, {"member": "Si(NHSiH₃)₃–NH₂", "note": "Associative. Its zero leaves out the coming together of Cl⁻ and H₃O⁺ from a dilute bath, whose free energy is +22 kJ/mol by ωB97M-V at 1 mol/L, from three waters round each.", "ωB97M-V": 55.4, "PBE0-D3(BJ)": 64.8, "r²SCAN-D4": 62.0, "LC-ωPBE-D3(BJ)": 60.2, "ωB97M-V in C-PCM": 64.8}], "agreement": {"margin": 4.0, "all methods": {"on_each_member's_sign": {"agree": 2, "disagree": 0}, "on_each_pair's_order": {"agree": 1, "disagree": 0}}, "PBE0-D3(BJ) against ωB97M-V": {"on_each_member's_sign": {"agree": 2, "disagree": 0}, "on_each_pair's_order": {"agree": 1, "disagree": 0}, "mean_difference": 8.05, "mean_absolute_difference_as_percent_of_the_mean_size": 15.4, "mean_absolute_difference_in_changes_between_members_as_percent_of_their_mean_size": 41.5}, "r²SCAN-D4 against ωB97M-V": {"on_each_member's_sign": {"agree": 2, "disagree": 0}, "on_each_pair's_order": {"agree": 1, "disagree": 0}, "mean_difference": 5.3, "mean_absolute_difference_as_percent_of_the_mean_size": 10.2, "mean_absolute_difference_in_changes_between_members_as_percent_of_their_mean_size": 40.0}, "LC-ωPBE-D3(BJ) against ωB97M-V": {"on_each_member's_sign": {"agree": 2, "disagree": 0}, "on_each_pair's_order": {"agree": 1, "disagree": 0}, "mean_difference": 3.8, "mean_absolute_difference_as_percent_of_the_mean_size": 7.3, "mean_absolute_difference_in_changes_between_members_as_percent_of_their_mean_size": 30.8}, "ωB97M-V in C-PCM against ωB97M-V": {"on_each_member's_sign": {"agree": 2, "disagree": 0}, "on_each_pair's_order": {"agree": 1, "disagree": 0}, "mean_difference": 9.3, "mean_absolute_difference_as_percent_of_the_mean_size": 17.8, "mean_absolute_difference_in_changes_between_members_as_percent_of_their_mean_size": 3.1}}}, {"quantity": "the path's highest free energy above the separate reactants at 25 °C, in kJ/mol", "methods_and_checks": ["Each cluster is a free molecule, whose name gives the bond that breaks after a dash, or as atoms 1 and 2 of its SMILES, and one step's rate isn't a film's etch rate. The functionals' values are def2-TZVPD single points by PySCF 2.15.1, in SMD water unless another continuum is named, on B3LYP-D4's structures, which a learned potential proposed, and with B3LYP-D4's vibrations. Any CCSD(T) is Psi4 1.11's DLPNO, with MP2's correction to the basis limit and ωB97M-V's solvation. The separate reactants are the cluster alone, and the etchant with its waters, each at 1 mol/L but for water, which is pure. Every method's barrier is along the path whose top is the lowest found by ωB97M-V, though it may start from a minimum beside that path, and every method's highest free energy is on that same path, which needn't be the lowest by the other methods. These calculations missed their check against measurements. ωB97M-V's barriers are 13 kJ/mol (17%) off on average for molecules in water, and order 49 of 53 clearly different pairs rightly, but its differences are about as far off as the measured ones are large. Against films' etch rates it's 27 kJ/mol (30%) off for Si, Ge and their compounds, and 44 (54%) too low for metals' oxides. It orders only 24 of 35 clear pairs of films rightly, and wrongly makes nitride faster than silica in dilute HF, and Ge slower than Si in H₂O₂.", "The etchant's parts start together, and the cost of bringing them together from a dilute bath is left out."], "members": [{"member": "Si(NH₂)₃–NH₂", "ωB97M-V": 10.7, "PBE0-D3(BJ)": 13.7, "r²SCAN-D4": 16.2, "LC-ωPBE-D3(BJ)": 11.3, "CCSD(T)": 8.2, "ωB97M-V in C-PCM": 16.6}, {"member": "Si(NHSiH₃)₃–NH₂", "ωB97M-V": 20.2, "PBE0-D3(BJ)": 27.6, "r²SCAN-D4": 30.7, "LC-ωPBE-D3(BJ)": 21.9, "ωB97M-V in C-PCM": 24.4}], "agreement": {"margin": 4.0, "all methods": {"on_each_member's_sign": {"agree": 2, "disagree": 0}, "on_each_pair's_order": {"agree": 1, "disagree": 0}}, "PBE0-D3(BJ) against ωB97M-V": {"on_each_member's_sign": {"agree": 2, "disagree": 0}, "on_each_pair's_order": {"agree": 1, "disagree": 0}, "mean_difference": 5.2, "mean_absolute_difference_as_percent_of_the_mean_size": 33.7, "mean_absolute_difference_in_changes_between_members_as_percent_of_their_mean_size": 46.3}, "r²SCAN-D4 against ωB97M-V": {"on_each_member's_sign": {"agree": 2, "disagree": 0}, "on_each_pair's_order": {"agree": 1, "disagree": 0}, "mean_difference": 8.0, "mean_absolute_difference_as_percent_of_the_mean_size": 51.8, "mean_absolute_difference_in_changes_between_members_as_percent_of_their_mean_size": 52.6}, "LC-ωPBE-D3(BJ) against ωB97M-V": {"on_each_member's_sign": {"agree": 2, "disagree": 0}, "on_each_pair's_order": {"agree": 1, "disagree": 0}, "mean_difference": 1.15, "mean_absolute_difference_as_percent_of_the_mean_size": 7.4, "mean_absolute_difference_in_changes_between_members_as_percent_of_their_mean_size": 11.6}, "ωB97M-V in C-PCM against ωB97M-V": {"on_each_member's_sign": {"agree": 2, "disagree": 0}, "on_each_pair's_order": {"agree": 1, "disagree": 0}, "mean_difference": 5.05, "mean_absolute_difference_as_percent_of_the_mean_size": 32.7, "mean_absolute_difference_in_changes_between_members_as_percent_of_their_mean_size": 17.9}}}, {"quantity": "the free energy of the whole reaction with the neutral reagent, between separate molecules with no explicit water at 25 °C, in kJ/mol", "methods_and_checks": ["Each cluster is a free molecule, whose name gives the bond that breaks after a dash, or as atoms 1 and 2 of its SMILES, and one step's rate isn't a film's etch rate. The functionals' values are def2-TZVPD single points by PySCF 2.15.1, in SMD water unless another continuum is named, on B3LYP-D4's structures, which a learned potential proposed, and with B3LYP-D4's vibrations. Any CCSD(T) is Psi4 1.11's DLPNO, with MP2's correction to the basis limit and ωB97M-V's solvation. The separate reactants are the cluster alone, and the etchant with its waters, each at 1 mol/L but for water, which is pure.", "Against eight measured equilibria, ωB97M-V's net reactions are 28 kJ/mol (109%) too favourable for the four in which HF replaces a borate's OH, and 6 (47%) off on average for the rest."], "members": [{"member": "Si(NH₂)₃–NH₂", "ωB97M-V": -56.3, "PBE0-D3(BJ)": -59.8, "r²SCAN-D4": -58.8, "LC-ωPBE-D3(BJ)": -56.0, "CCSD(T)": -54.5, "ωB97M-V in C-PCM": -54.1}, {"member": "Si(NHSiH₃)₃–NH₂", "ωB97M-V": -48.2, "PBE0-D3(BJ)": -51.4, "r²SCAN-D4": -50.2, "LC-ωPBE-D3(BJ)": -48.0, "CCSD(T)": -49.0, "ωB97M-V in C-PCM": -47.2}], "agreement": {"margin": 4.0, "all methods": {"on_each_member's_sign": {"agree": 2, "disagree": 0}, "on_each_pair's_order": {"agree": 1, "disagree": 0}}, "PBE0-D3(BJ) against ωB97M-V": {"on_each_member's_sign": {"agree": 2, "disagree": 0}, "on_each_pair's_order": {"agree": 1, "disagree": 0}, "mean_difference": -3.35, "mean_absolute_difference_as_percent_of_the_mean_size": 6.4, "mean_absolute_difference_in_changes_between_members_as_percent_of_their_mean_size": 3.7}, "r²SCAN-D4 against ωB97M-V": {"on_each_member's_sign": {"agree": 2, "disagree": 0}, "on_each_pair's_order": {"agree": 1, "disagree": 0}, "mean_difference": -2.25, "mean_absolute_difference_as_percent_of_the_mean_size": 4.3, "mean_absolute_difference_in_changes_between_members_as_percent_of_their_mean_size": 6.2}, "LC-ωPBE-D3(BJ) against ωB97M-V": {"on_each_member's_sign": {"agree": 2, "disagree": 0}, "on_each_pair's_order": {"agree": 1, "disagree": 0}, "mean_difference": 0.25, "mean_absolute_difference_as_percent_of_the_mean_size": 0.5, "mean_absolute_difference_in_changes_between_members_as_percent_of_their_mean_size": 1.2}, "CCSD(T) against ωB97M-V": {"on_each_member's_sign": {"agree": 2, "disagree": 0}, "on_each_pair's_order": {"agree": 1, "disagree": 0}, "mean_difference": 0.5, "mean_absolute_difference_as_percent_of_the_mean_size": 2.5, "mean_absolute_difference_in_changes_between_members_as_percent_of_their_mean_size": 32.1}, "ωB97M-V in C-PCM against ωB97M-V": {"on_each_member's_sign": {"agree": 2, "disagree": 0}, "on_each_pair's_order": {"agree": 1, "disagree": 0}, "mean_difference": 1.6, "mean_absolute_difference_as_percent_of_the_mean_size": 3.1, "mean_absolute_difference_in_changes_between_members_as_percent_of_their_mean_size": 14.8}}}]}